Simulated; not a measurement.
{"conductor": "WSi2 (C11b)", "grain_boundary": "asymmetric 88° boundary (9 2 -1)/(-4 3 -19)", "series": ["Asymmetric high-angle grain boundaries in WSi2 (C11b)"], "method_of_the_energies": "Plane-wave PAW DFT in our DFT code, at 0 K, without vibrations or spin–orbit coupling. The periodic cell has 276 atoms, and two boundaries about 16 Å apart, which an inversion makes alike. r²SCAN relaxed its atoms (to 0.015 eV/Å, on a coarser mesh, and without the program's test for saddles) and its third vector. The energies are single points on a mesh of 18 k-points in the whole zone, in a single layer along the normal, with a Gaussian smearing of 0.15 eV extrapolated to none, and with the search for lower electronic states on. Those in PBEsol and RPBE are on r²SCAN's structures, scaled evenly to each method's own bulk volume. The plane waves fade out smoothly around 450 eV in r²SCAN, 450 eV in PBEsol and 450 eV in RPBE. The boundary's energy is the excess over the perfect crystal, strained as each grain is, on the same k-points in the plane, so that much of their error cancels.", "method_of_the_resistance": "Landauer transmission at zero bias between two semi-infinite perfect crystals, from plane-wave PAW DFT in our DFT code, in r²SCAN, PBEsol, LAK (the meta-GGA of Lebeda, Aschebrock and Kümmel) and PBEsol+SOC (with spin–orbit coupling), all on one structure. The junction's potential comes from a slab of 484 atoms, with about 20 Å or more of each crystal, k-points that span 38 Å or more, a Gaussian smearing of 0.1 eV and no search for lower electronic states. Each crystal's potential comes from a bulk run of its own. The plane waves fade out smoothly around 330 eV in r²SCAN, 330 eV in PBEsol, 570 eV in LAK and 330 eV in PBEsol+SOC. The conductance per area, G, is averaged over the electrons' energies at 300 K, with the atoms at rest, and is summed over 110 inequivalent k-points in r²SCAN, on a fixed mesh of 18×12. With G₁ and G₂ the perfect crystals' ballistic conductances, the specific resistance is 1/G − (1/G₁ + 1/G₂)/2, a formula that takes the arriving electrons' directions to be randomised. 1 fΩ m² is 10⁻¹⁵ Ω m². The junction is one boundary of the periodic cell, cut midway to the next on each side, and not relaxed again. The program's second, refined self-consistent run was left out.", "structure_found_by": "Learned potentials only proposed the structures. 4 independent searches, and one more from their best, made 8,809 trials on the learned PET-MAD-XS, many with annealing, that varied the grains' slide and the boundary's number of atoms, and exchanged unlike atoms, at the crystal's own composition. The learned PET-MAD ranked the best, and another learned potential annealed the lowest again. r²SCAN relaxed 25 candidates, and this is the lowest that ended soundly, as the relaxation's mesh ranked them. No larger repeat was tried, and the search kept the boundary to a layer about 10 Å thick.", "tests": "These tests began from our usual meshes, which have a single layer of k-points along the normal. We tested one randomly drawn high-angle boundary in each of nine conductors, in r²SCAN. Grains about 1.7 times as thick changed the energy by at most 3%. Outside MoSi2, they changed the resistance by 4% in Cu and by under 2% in the rest. In six, 18 Å of each crystal in place of 11, and a finer sum over k-points, each changed the resistance by under 1%. MoSi2's changed by 7% with a longer slab and by 2% with a finer sum. Searches twice as long, from other seeds, changed the energy by at most 1.9% for eight boundaries in elemental metals and eight in compounds, but two of their resistances by 5 and 9%. For one boundary each in CoAl, RhAl, IrAl, NiSi and NiSi2, 22 Å of each crystal in place of 15 changed the resistance by at most 0.4%, though a crystal's potential had strayed by up to 0.5 eV. On 15 ordered grain boundaries in 11 conductors, 25 Å of each crystal in the slab changed the resistance by at most 0.5%. As a second code, SIESTA with TBtrans repeated 21 of our smaller general boundaries and faults in PBEsol, on the same structures and by the same formula. Of those, 9 had guests, and all were drawn at random. Our DFT code's whole resistance differed from SIESTA's by a median 0.9%, and by at most 19%.", "lab_check": "We found no usable measurement of the resistance of a boundary or fault in such a compound. On elemental metals' clean boundaries this method missed its lab check, as in earlier studies, since real polycrystals resisted up to several times as much. These energies haven't been compared with measurements.", "geometry": {"chosen": "At random, from the boundaries with unlike planes on the two sides that fit a small periodic cell, are turned by over 15° and lie over 10° from a symmetric one. It stands for a general boundary, but isn't a draw from a real film's.", "lower grain": {"plane": "(9 2 -1)", "along_x": "[1 -5 -1]"}, "upper grain": {"plane": "(-4 3 -19)", "along_x": "[1 -5 -1]"}, "disorientation_deg": 88, "that_smallest_equivalent_rotation's_axis_from_the_boundary's_normal_deg": 49, "largest_strain_of_either_grain_in_the_plane_percent": 0.4, "r²SCAN_lattice_constants_A": [3.212, 3.212, 7.804]}, "doubts": ["Some of these results are doubtful; see the notes after them."], "energy_J_m2": {"r²SCAN": 2.33, "PBEsol": 2.31, "RPBE": 2.08}, "resistance": {"r²SCAN": {"specific_resistance_fOhm_m2": 20.6, "conductance_per_fOhm_m2": 0.03619, "perfect_crystal's_ballistic_conductance_per_fOhm_m2": {"lower grain": 0.131, "upper grain": 0.155}, "percent_of_channels_reflected": {"lower grain": 72.4, "upper grain": 76.7}, "percent_that_must_reflect_for_want_of_a_channel_at_the_same_wavevector_of_this_cell": {"lower grain": 7.0, "upper grain": 21.0}, "change_in_the_resistance_on_every_other_k_point_percent": -0.4}, "PBEsol": {"specific_resistance_fOhm_m2": 20.0, "conductance_per_fOhm_m2": 0.03771, "perfect_crystal's_ballistic_conductance_per_fOhm_m2": {"lower grain": 0.138, "upper grain": 0.17}, "percent_of_channels_reflected": {"lower grain": 72.7, "upper grain": 77.8}, "percent_that_must_reflect_for_want_of_a_channel_at_the_same_wavevector_of_this_cell": {"lower grain": 4.0, "upper grain": 22.0}, "change_in_the_resistance_on_every_other_k_point_percent": -2.6}, "LAK": {"specific_resistance_fOhm_m2": 20.6, "conductance_per_fOhm_m2": 0.03582, "perfect_crystal's_ballistic_conductance_per_fOhm_m2": {"lower grain": 0.128, "upper grain": 0.147}, "percent_of_channels_reflected": {"lower grain": 71.9, "upper grain": 75.6}, "percent_that_must_reflect_for_want_of_a_channel_at_the_same_wavevector_of_this_cell": {"lower grain": 9.0, "upper grain": 20.0}, "change_in_the_resistance_on_every_other_k_point_percent": 0.4}, "PBEsol+SOC": {"specific_resistance_fOhm_m2": 19.9, "conductance_per_fOhm_m2": 0.03747, "perfect_crystal's_ballistic_conductance_per_fOhm_m2": {"lower grain": 0.133, "upper grain": 0.165}, "percent_of_channels_reflected": {"lower grain": 71.8, "upper grain": 77.3}, "percent_that_must_reflect_for_want_of_a_channel_at_the_same_wavevector_of_this_cell": {"lower grain": 5.0, "upper grain": 23.0}, "change_in_the_resistance_on_every_other_k_point_percent": -1.8}}, "its_range_across_methods_as_percent_of_their_mean": 3.4, "resistivity_that_one_such_boundary_across_a_line_every_10_nm_would_add_uOhm_cm": {"r²SCAN": 206, "PBEsol": 200, "LAK": 206, "PBEsol+SOC": 199}, "resistance_over_that_of_a_wall_that_scatters_every_electron_at_random": {"r²SCAN": 2.9, "PBEsol": 3.0, "LAK": 2.8, "PBEsol+SOC": 2.9}, "copper_by_the_same_methods": {"of": "the mean of six asymmetric high-angle grain boundaries", "specific_resistance_fOhm_m2": {"r²SCAN": 0.185, "PBEsol": 0.184, "LAK": 0.19}, "this_one's_over_that": {"r²SCAN": 110, "PBEsol": 110, "LAK": 110}}, "another_form_of_this_boundary": {"about": "In r²SCAN, the highest form on which one of the searches ended, as the relaxation's mesh ranked them.", "energy_J_m2": 2.35, "specific_resistance_fOhm_m2": 23.7}, "the_boundary": {"about": "In r²SCAN, against the perfect crystal with as many atoms. An atom is disturbed if its dozen or so nearest neighbours lie, as a root mean square, over 0.26 Å from their places on either side, where one of the wrong element counts as missing.", "repeat's_area_A2": 116.0, "excess_volume_A3_per_A2": 0.34, "disturbed_atoms_per_nm2": 41.4, "thickness_of_their_layer_A": 6.1, "change_in_pairs_within_2.92_A_per_nm2": {"Si–Si": -7.8, "Si–W": -19.0, "W–W": 0.9}, "shortest_distances_A": {"Si–Si": {"here": 2.3, "in_the_bulk": 2.58}, "Si–W": {"here": 2.29, "in_the_bulk": 2.61}, "W–W": {"here": 2.91, "in_the_bulk": 3.21}}, "roomiest_hole's_distance_to_its_atoms_A": {"here": 2.29, "in_the_bulk": 1.74}}, "structure": {"repeat_in_the_plane_A": [[9.0702, 0.0, 0.0], [0.5414, 12.7866, 0.0]], "lower_crystal": {"fills_the_heights_below_A": 0.0, "vectors_A": [[9.0702, 0.0, 0.0], [0.5414, 12.7866, 0.0], [2.8458, -5.7304, 0.3478]], "atoms_A": [["W", 11.034, 9.921, 0.174], ["Si", 9.9, 7.558, 0.057], ["Si", 8.782, 5.228, -0.057]]}, "atoms_between_A": [["Si", 0.831, 7.568, 0.058], ["W", 1.964, 9.928, 0.178], ["Si", 3.096, 12.289, 0.298], ["Si", 3.678, 1.831, 0.41], ["W", 4.813, 4.188, 0.517], ["Si", 5.946, 6.549, 0.631], ["Si", 7.066, 8.883, 0.743], ["W", 8.196, 11.246, 0.862], ["Si", 8.79, 0.823, 0.99], ["Si", 0.839, 3.156, 1.115], ["W", 1.969, 5.521, 1.217], ["Si", 3.099, 7.887, 1.339], ["Si", 4.216, 10.213, 1.453], ["W", 5.356, 12.573, 1.579], ["Si", 5.956, 2.145, 1.685], ["Si", 7.08, 4.467, 1.793], ["W", 8.221, 6.833, 1.903], ["Si", 9.345, 9.208, 2.024], ["Si", 1.382, 11.539, 2.144], ["W", 1.973, 1.121, 2.256], ["Si", 3.114, 3.485, 2.394], ["Si", 4.235, 5.803, 2.483], ["W", 5.362, 8.179, 2.57], ["Si", 6.492, 10.525, 2.705], ["Si", 7.076, 0.08, 2.836], ["W", 8.214, 2.436, 2.947], ["Si", 0.287, 4.798, 3.097], ["Si", 1.401, 7.143, 3.197], ["W", 2.512, 9.499, 3.306], ["Si", 3.631, 11.857, 3.432], ["Si", 4.224, 1.441, 3.535], ["W", 5.39, 3.755, 3.61], ["Si", 6.529, 6.093, 3.706], ["Si", 7.696, 8.43, 3.836], ["W", 8.73, 10.824, 3.965], ["Si", 0.29, 0.368, 4.106], ["Si", 1.425, 2.789, 4.294], ["W", 2.54, 5.115, 4.344], ["Si", 3.663, 7.45, 4.443], ["Si", 4.753, 9.806, 4.565], ["W", 5.92, 12.146, 4.756], ["Si", 6.532, 1.733, 4.837], ["Si", 7.696, 4.044, 4.968], ["W", 8.814, 6.406, 5.076], ["Si", 0.815, 8.74, 5.247], ["W", 2.54, 0.706, 5.321], ["Si", 1.814, 11.135, 5.384], ["W", 5.966, 7.719, 5.505], ["Si", 4.845, 5.39, 5.556], ["Si", 3.577, 3.145, 5.624], ["Si", 7.006, 9.955, 5.699], ["Si", 8.282, 12.465, 5.948], ["W", 8.814, 1.997, 5.959], ["W", 3.114, 9.126, 6.367], ["Si", 0.898, 4.459, 6.378], ["Si", 1.979, 6.737, 6.389], ["Si", 4.683, 1.169, 6.45], ["Si", 4.039, 11.542, 6.469], ["W", 5.872, 3.403, 6.656], ["Si", 7.019, 5.711, 6.706], ["W", 9.093, 10.228, 7.095], ["Si", 4.362, 7.139, 7.175], ["Si", 6.461, 11.609, 7.308], ["Si", 8.304, 7.824, 7.435], ["W", 3.417, 4.922, 7.644], ["Si", 1.504, 1.095, 7.679], ["Si", 7.81, 2.625, 7.926], ["W", 6.0, 8.96, 8.133], ["Si", 3.739, 10.23, 8.464], ["Si", 1.447, 11.545, 8.507], ["W", 7.768, 0.057, 8.579], ["Si", 5.503, 1.359, 8.66], ["Si", 3.121, 2.672, 8.733], ["W", 0.818, 3.775, 8.868], ["Si", 7.801, 5.229, 8.916], ["Si", 5.362, 6.506, 9.142], ["Si", 0.929, 9.031, 9.148], ["W", 3.14, 7.851, 9.241], ["Si", 7.756, 10.421, 9.364], ["W", 5.435, 11.743, 9.555], ["Si", 2.69, 0.215, 9.692], ["Si", 4.828, 4.139, 9.857], ["Si", 0.234, 1.587, 9.913], ["Si", 2.485, 5.472, 10.0], ["W", 7.05, 2.853, 10.071], ["Si", 7.151, 8.055, 10.243], ["W", 0.285, 6.749, 10.252], ["Si", 4.862, 9.31, 10.466], ["W", 2.582, 10.676, 10.622], ["Si", 9.365, 11.938, 10.724], ["Si", 6.57, 0.468, 10.854], ["W", 4.282, 1.786, 10.915], ["Si", 2.016, 3.092, 11.034], ["Si", 8.824, 4.383, 11.153], ["W", 6.515, 5.67, 11.197], ["Si", 4.232, 6.967, 11.37], ["Si", 1.971, 8.284, 11.487], ["W", 8.81, 9.587, 11.619], ["Si", 6.546, 10.866, 11.73], ["Si", 4.261, 12.19, 11.874], ["W", 1.451, 0.705, 11.968], ["Si", 8.227, 2.014, 12.161], ["Si", 5.904, 3.343, 12.242], ["W", 3.68, 4.612, 12.3], ["Si", 1.423, 5.914, 12.405], ["Si", 8.237, 7.202, 12.478], ["W", 5.971, 8.498, 12.649], ["Si", 3.705, 9.796, 12.787], ["Si", 1.407, 11.114, 12.902], ["W", 8.219, 12.41, 13.034], ["Si", 5.408, 0.931, 13.145], ["Si", 3.121, 2.246, 13.234], ["W", 0.861, 3.536, 13.372], ["Si", 7.666, 4.841, 13.473], ["Si", 5.381, 6.141, 13.551], ["W", 3.125, 7.435, 13.704], ["Si", 0.854, 8.727, 13.812], ["Si", 7.656, 10.028, 13.906], ["W", 5.386, 11.341, 14.048], ["Si", 3.117, 12.643, 14.182], ["Si", 0.291, 1.165, 14.287], ["W", 7.084, 2.471, 14.416], ["Si", 4.812, 3.769, 14.529], ["Si", 2.552, 5.072, 14.606], ["W", 0.281, 6.362, 14.735], ["Si", 7.095, 7.658, 14.847], ["Si", 4.817, 8.963, 14.951], ["W", 2.549, 10.271, 15.088], ["Si", 9.345, 11.567, 15.221], ["Si", 6.521, 0.092, 15.322], ["W", 4.255, 1.391, 15.443], ["Si", 1.99, 2.692, 15.57], ["Si", 8.786, 3.998, 15.662], ["W", 6.517, 5.292, 15.773], ["Si", 4.258, 6.587, 15.89], ["Si", 1.975, 7.894, 15.99], ["W", 8.776, 9.194, 16.123], ["Si", 6.511, 10.493, 16.248]], "upper_crystal": {"fills_the_heights_above_A": 16.301, "vectors_A": [[-9.0702, 0.0, 0.0], [-0.5414, -12.7866, 0.0], [2.2578, 3.905, 0.3462]], "atoms_A": [["W", 4.816, -1.827, 18.551], ["Si", 3.688, -0.982, 16.349], ["Si", 2.575, -0.148, 14.176]]}}, "notes_on_the_results": {"doubts": ["In r²SCAN another form, within 0.02 J/m² of this one, resists 15% more.", "In r²SCAN, PBEsol, LAK and PBEsol+SOC: a crystal has few channels. "]}, "run_times": ["r²SCAN relaxation of the bulk, in our DFT code (3 atoms): 50 s on 16 vCPUs (AMD EPYC).", "r²SCAN relaxation of the two strained crystals, in our DFT code (3 atoms): 46 s on one H100.", "search for the boundary's low forms, on the learned potentials PET-MAD-XS and PET-MAD, 5 runs: 6,494 to 6,531 s each on 32 vCPUs (AMD EPYC).", "anneals by molecular dynamics, and relaxations with a learned potential, and not DFT, 3 runs (267 to 276 atoms): 243 to 326 s each on one shared H100.", "r²SCAN relaxation of a form of the boundary, in our DFT code, 24 runs (258 to 285 atoms): 154 to 805 s each on 16 vCPUs (AMD EPYC, AMD EPYC 9755, AMD EPYC 9R45, Intel Xeon, Intel Xeon 6975P-C, Intel Xeon Platinum 8375C, Intel Xeon Platinum 8488C).", "r²SCAN single points of the grains' perfect crystals, in our DFT code, 2 runs (3 atoms): 18 to 39 s each on 16 vCPUs (AMD EPYC, Intel Xeon).", "r²SCAN relaxation of a form of the boundary, in our DFT code (276 atoms): 19 s on one H100.", "r²SCAN single point of the bicrystal, in our DFT code, 2 runs (276 atoms): 1,963 to 2,567 s each on 32 vCPUs (Intel Xeon).", "PBEsol relaxation of the bulk, in our DFT code (3 atoms): 18 s on one H200.", "PBEsol single point of the bicrystal, in our DFT code (276 atoms): 889 s on 32 vCPUs (Intel Xeon).", "PBEsol single points of the grains' perfect crystals, in our DFT code (3 atoms): 24 s on 16 vCPUs (AMD EPYC).", "RPBE relaxation of the bulk, in our DFT code (3 atoms): 15 s on one H200.", "RPBE single point of the bicrystal, in our DFT code (276 atoms): 880 s on 32 vCPUs (Intel Xeon).", "RPBE single points of the grains' perfect crystals, in our DFT code (3 atoms): 23 s on 16 vCPUs (AMD EPYC).", "r²SCAN transmission in our DFT code, 2 runs (484 atoms): 390 to 432 s each on one H100.", "PBEsol transmission in our DFT code (484 atoms): 350 s on one H100.", "LAK transmission in our DFT code (484 atoms): 1,347 s on one H100.", "PBEsol+SOC transmission in our DFT code (484 atoms): 2,886 s on one H100."]}